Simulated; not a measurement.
{"molecule": "LuBr3", "what": "The cross section and rate for the ionisation of lutetium tribromide by electrons, with its polarisability, in the gas", "formula": "Br3Lu", "about": "Each species is calculated as one molecule in vacuum, in its lowest form found. Molecules are chosen to fill series, and some have never been made.", "series": ["The ions of MBr3, in the gas", "The ions of LuX3, in the gas", "The ions of LuBrₙ, in the gas"], "method": {"structure": "The lowest form found of the neutral, a singlet, from starts that the learned potential OrbMol-v2 proposed. It was relaxed in ωB97X-D3(BJ), in PySCF.", "cross_section": "The binary-encounter-Bethe (BEB) model of Kim and Rudd (Phys. Rev. A 50, 3954), a formula with no fitted constant, on the binding and kinetic energies of Hartree–Fock orbitals from PySCF 2.15.1. Those are in def2-TZVP. The level with the largest share (94%) of the orbital that ωB97X-D3(BJ)'s ion lacks is moved to ωB97M-V's vertical ionisation energy, as is any that lies above that, and the others keep Hartree–Fock's energies, which are often too deep. The rates depend strongly on those levels, so they're rougher than the peak. It's the total over all the ions that a collision gives, but leaves out excitation followed by autoionisation. Orbitals of like energies are listed together. Atoms beyond Ne have that basis uncontracted, and SBKJC core potentials, after Huo and Kim (Chem. Phys. Lett. 319, 576). Ionisation from those cores is left out. Lu has def2's core potential.", "on_G₀W₀'s_levels": "The same sum, on ωB97X-D3(BJ)'s orbitals in that basis, with their binding energies from PySCF's G₀W₀ (density-fitted, by analytic continuation), and with no level moved. Each estimates a band of the photoelectron spectrum, without spin–orbit coupling, though beyond about 20 eV a real band often breaks up into satellites. Levels that DFT puts deeper than 40 eV only keep DFT's energies, and are marked so. A level's make-up is Löwdin's, in the free atoms' orbitals.", "dipole_and_polarisability": "ωB97M-V without its VV10 term, in PySCF, with all electrons in x2c-TZVPPall and diffuse functions. The polarisability is the electronic part alone, from the dipole in small static fields."}, "checks_against_measurements": ["On 1 measured peak cross section of a transition metal's compound, BEB on Hartree–Fock's levels is off by 0.30 Å² (2.0%), but that is too few to judge. BEB on G₀W₀'s levels is off by 9.7%.", "The rates, and the cross sections away from the peak, aren't checked.", "On 23 measured first photoelectron bands of transition metals' compounds (mostly closed shells), G₀W₀ is off by a mean of 0.25 eV (2.6%) and at most 0.7 eV, which passes the limit of 5% that was set beforehand. Their deeper levels aren't checked.", "On 16 measured polarisabilities (of hydrides, halides, three metallocenes and OsO4), ωB97M-V is off by a mean of 0.31 Å³ (3.6%), which passes the limit of 6% that was set beforehand, as do its trends. It had no case like this one, so this counts as unchecked."], "vertical_ionisation_energy_eV": {"ωB97M-V": 10.7, "PBE0-D3(BJ)": 10.17, "r²SCAN-D4": 9.94, "B2GP-PLYP-D3(BJ)": 10.5, "CCSD(T)": 10.79}, "Hartree–Fock_orbitals_[binding_eV,kinetic_eV,electrons]": [[11.3, 19.3, 2, "moved to the ionisation energy"], [11.8, 18.5, 10], [12.5, 24.8, 4], [13.4, 22.7, 2], [26.0, 845.7, 14], [27.5, 26.3, 4], [27.9, 32.1, 2], [41.0, 98.7, 6], [76.4, 103.7, 2], [182.8, 688.7, 10], [370.3, 289.9, 6], [555.6, 230.6, 2]], "BEB_cross_section_Å²": {"12 eV": 0.319, "15 eV": 3.1, "20 eV": 7.14, "30 eV": 11.6, "50 eV": 14.7, "70 eV": 15.0, "100 eV": 14.3, "200 eV": 11.1, "500 eV": 6.59, "1000 eV": 4.12}, "its_peak": {"eV": 64, "Å²": 15.1}, "BEB_rate_coefficient_for_Maxwellian_electrons_m³_per_s": {"kT = 2 eV": {"value": 3.9e-16, "with_the_methods'_highest_and_lowest_ionisation_energies": [3.9e-16, 4.6e-16]}, "kT = 3 eV": {"value": 3.6e-15, "with_the_methods'_highest_and_lowest_ionisation_energies": [3.6e-15, 4e-15]}, "kT = 5 eV": {"value": 2.4e-14, "with_the_methods'_highest_and_lowest_ionisation_energies": [2.4e-14, 2.5e-14]}, "kT = 10 eV": {"value": 1.2e-13, "with_the_methods'_highest_and_lowest_ionisation_energies": [1.2e-13, 1.2e-13]}}, "on_G₀W₀'s_levels": {"G₀W₀_levels_[binding_eV,kinetic_eV,electrons,make-up]": [[10.7, 21.7, 2, "99% Br 4p"], [11.2, 20.1, 10, "92% Br 4p"], [11.8, 26.7, 4, "82% Br 4p"], [12.7, 26.9, 2, "82% Br 4p"], [17.7, 850.7, 14, "100% Lu 4f"], [23.4, 16.9, 4, "92% Br 4s"], [23.6, 15.0, 2, "85% Br 4s"], [37.6, 101.0, 6, "98% Lu 5p"], [69.1, 107.6, 2, "99% Lu 5s", "DFT's"], [158.7, 696.6, 10, "100% Lu 4d", "DFT's"], [335.5, 287.2, 6, "100% Lu 4p", "DFT's"], [515.3, 231.0, 2, "100% Lu 4s", "DFT's"]], "BEB_cross_section_Å²": {"12 eV": 0.694, "15 eV": 3.79, "20 eV": 7.98, "30 eV": 12.9, "50 eV": 16.3, "70 eV": 16.6, "100 eV": 15.8, "200 eV": 12.3, "500 eV": 7.41, "1000 eV": 4.7}, "its_peak": {"eV": 64, "Å²": 16.7}, "BEB_rate_coefficient_for_Maxwellian_electrons_m³_per_s": {"kT = 2 eV": 5.1e-16, "kT = 3 eV": 4.4e-15, "kT = 5 eV": 2.8e-14, "kT = 10 eV": 1.3e-13}, "agreement": "Its first level, at 10.74 eV, is within 1% of ωB97M-V's vertical ionisation energy without its spin–orbit shift. Its peak is 11% above that on Hartree–Fock's levels, and its rate at kT = 3 eV is 21% above theirs."}, "in_ωB97M-V": {"dipole_moment_D": 0.0, "mean_polarisability_Å³": 15.0}, "atoms_in_ωB97X-D3(BJ)_Å": "Lu 0.000 0.000 0.000; Br 1.211 -1.481 -1.647; Br 0.039 2.507 -0.293; Br -1.250 -1.027 1.938", "run_times": ["ωB97X-D3(BJ) relaxations of a neutral species, with its vibrations, and its single points in four functionals and with spin–orbit coupling, and its ions at that structure, its Hartree–Fock orbitals and its dipole in small fields, in PySCF (4 atoms): 714 s on 8 vCPUs (AMD EPYC).", "ωB97X-D3(BJ) single points of a neutral and its cation, with the neutral's Hartree–Fock orbitals and G0W0 levels, in PySCF (4 atoms): 314 s on 4 vCPUs (AMD EPYC)."]}